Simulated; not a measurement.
{"formula": "K2CaMgSb2", "space_group": "P-4m2", "property": "electric field gradients and quadrupole couplings", "method": {"name": "r²SCAN+rVV10", "program": "dft", "known_error": "In our tests on 74 crystals, 83 quadrupole couplings of various elements lay typically 10% from the measured ones, and within 25% four times in five, though small ones can be far off."}, "notes": ["The gradients are for atoms at rest. Vzz is the tensor's principal value of largest size. A coupling is the size of eQVzz/h, for the isotope's tabulated quadrupole moment Q (Stone, IAEA, INDC(NDS)-0833, 2021).", "Spin–orbit coupling is left out, which can move the gradients at and beside Sb. In our tests it moved some heavy elements' by next to nothing, and Bi's in Bi₂Se₃ by over half.", "The remaining notes are on the crystal's structure and ground state.", "The gap in r²SCAN+rVV10 is typically 20 to 30% too narrow, by our tests.", "With spin–orbit coupling a gap in r²SCAN+rVV10 is usually too narrow, so it needn't be nearer the real one than the gap without."], "values": {"sites": {"K": {"Vzz_1e21_V_per_m2": -0.32, "asymmetry": 0.13, "isotope": "39K", "quadrupole_coupling_size_MHz": 0.472, "highest_NQR_line_MHz": 0.237}, "Ca": {"Vzz_1e21_V_per_m2": 0.5, "asymmetry": 0.0, "isotope": "43Ca", "quadrupole_coupling_size_MHz": 0.496, "highest_NQR_line_MHz": 0.106}, "Mg": {"Vzz_1e21_V_per_m2": 0.66, "asymmetry": 0.0, "isotope": "25Mg", "quadrupole_coupling_size_MHz": 3.17, "highest_NQR_line_MHz": 0.952}, "Sb": {"Vzz_1e21_V_per_m2": -17.9, "asymmetry": 0.64, "Vzz_axis": "at right angles to c", "isotope": "121Sb", "quadrupole_coupling_size_MHz": 235, "highest_NQR_line_MHz": 65.9}}}, "structure": {"cell": {"a": 5.021, "c": 8.243}, "sites": [["K", "2g", 0, 0.5, 0.3586], ["Ca", "1a", 0, 0, 0], ["Mg", "1b", 0.5, 0.5, 0], ["Sb", "2g", 0, 0.5, 0.7927]], "relaxed_in": "r²SCAN+rVV10", "starting_structure": "a calculated one from the Open Quantum Materials Database"}, "ground_state": {"method": "r²SCAN+rVV10", "program": "dft", "energy_above_hull_meV_per_atom": 12, "magnetic_order": "none"}, "notes_on_the_results": {"notes": ["By Löwdin's projections, Sb's p orbital along the axis of Vzz holds 1.60 electrons, and the two across it 1.51 each on average. These counts move charge from anions to cations, so they compare only between sites with like neighbours, and to about 0.03 electron. In our tests an imbalance of under 0.2 electron followed the gradient poorly."]}, "run_times": {"this_property": ["r²SCAN+rVV10 single point with electric field gradients (6 atoms, 192 k-points): 24 s on 4 vCPUs (Intel Xeon).", "r²SCAN+rVV10 single point (6 atoms, 192 k-points): 25 s on 4 vCPUs (Intel Xeon).", "Together these used 3.3 vCPU-minutes."]}}